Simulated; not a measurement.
{"formula": "TiP4O12", "space_group": "C2/c", "property": "band gap", "method": {"name": "HSE06, without phonons or spin–orbit coupling, but for the values that name the coupling", "program": "dft", "known_error": "In our tests on 25 oxides of early transition metals to which it gave 2 to 4 eV, HSE06 missed the measured gap, mostly an edge of absorption, by 0.4 eV on average, and was usually too wide."}, "notes": ["HSE06's band edges were sought on its k-mesh, at points where the ground state's bands lie at or near their edges, and where its own levels pointed to a narrower gap. So a place that symmetry doesn't fix is usually taken from those bands, and is only rough.", "Coordinates of k are in the reciprocal axes of the conventional cell."], "caution": "The crystal's structure or ground state is in some doubt; see the notes after the results.", "values": {"band_gap_eV": 3.66, "gap_type": "indirect", "valence_top_at": "near k = (0, 0.55, 0)", "conduction_bottom_at": "zone-boundary point k = (1, 0, 0)", "least_direct_gap_eV": 3.72, "least_direct_gap_at": "Γ", "band_gap_with_spin_orbit_eV": 3.66}, "structure": {"cell": {"a": 11.806, "b": 8.191, "c": 9.799, "beta": 116.92}, "sites": [["Ti", "4c", 0.25, 0.25, 0], ["P", "8f", -0.0086, 0.2422, 0.0282], ["P", "8f", 0.1812, 0.0057, 0.6959], ["O", "8f", 0.0324, 0.3875, 0.4058], ["O", "8f", 0.057, 0.0967, 0.1547], ["O", "8f", 0.0715, 0.2429, 0.9413], ["O", "8f", 0.1409, 0.1545, 0.5818], ["O", "8f", 0.228, 0.0693, 0.8556], ["O", "8f", 0.2267, 0.4037, 0.8354]], "relaxed_in": "r²SCAN", "starting_structure": "a calculated one from the Materials Project"}, "ground_state": {"method": "r²SCAN", "program": "dft", "energy_above_hull_meV_per_atom": 45, "band_gap_eV": 2.41, "magnetic_order": "none"}, "notes_on_the_results": {"notes": ["Spin–orbit coupling doesn't change the gap in r²SCAN on this structure, and so is taken not to change HSE06's.", "The remaining notes are on the crystal's structure and ground state.", "Another structure of this formula, one from the Materials Project in space group Pbcn, lies 28 meV per atom below the crystal."]}, "run_times": {"this_property": ["HSE06 single point with band energies (34 atoms, 30 k-points, bands at 5 k-points): 69 s on 16 vCPUs (Intel Xeon).", "r²SCAN+SOC single point with band energies (34 atoms, 30 k-points, with a search for the band edges over many further k-points): 50 s on 16 vCPUs (Intel Xeon).", "Together these used 32 vCPU-minutes.", "Of these, the runs added for a study of the band edges with spin–orbit coupling (methods run: r²SCAN+SOC) used 13 vCPU-minutes.", "A calculation may also rest on runs that weren't added for it."]}}